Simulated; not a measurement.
{"formula": "Pb2Mn3(HPO4)2(PO4)2", "space_group": "P2_1/c", "property": "magnetic ordering temperature, exchange couplings and magnons", "method": {"name": "r²SCAN+U (U = 1.7 eV on Mn) fit to collinear orders' energies, with a classical Monte Carlo", "program": "The DFT code and UppASD 6.0.2", "known_error": "On oxides and fluorides with a U it was mostly too low, and came within a quarter of the measured ordering temperature for 7 of 9 in our first test but only 1 of 11 in a second, where it gave 0.1 to 2 times the measured one, and it was far too high for a ferromagnetic iodide."}, "notes": ["These values belong to the calculated collinear order, which may well not be the real one, and another order would have others.", "The couplings are from the energies of collinear orders, with the relaxed crystal held. 19 runs were made, in cells of up to 108 atoms. The k-meshes have 8 to 18 points.", "The model leaves out anisotropy, which can hold a collinear order against a small gain.", "The Curie–Weiss temperature is much rougher than an ordering temperature, and can have the wrong sign where couplings compete.", "A coupling's neighbours are the number of such pairs that an atom of its first site has, on average.", "With the same couplings, quantum spins S would have mean-field and Curie–Weiss temperatures (S + 1)/S times as large as these classical ones.", "With a U the couplings and magnons may still be too strong. Classical spins order too low, which can hide that in the temperature.", "An element's sites are numbered as they come in the structure.", "The values leave out spin–orbit coupling.", "The remaining notes are on the crystal's structure and ground state.", "In our tests on oxides of divalent Mn or Ni, the gap in r²SCAN with a U was mostly too narrow, by up to 1.8 eV.", "With spin–orbit coupling a gap in r²SCAN+U is usually too narrow, so it needn't be nearer the real one than the gap without.", "r²SCAN+U can choose the wrong magnetic order, or give one to a crystal that really has none."], "caution": "Some of these results are doubtful; see the notes after them.", "structure": {"cell": {"a": 7.949, "b": 8.927, "c": 9.6, "beta": 100.9}, "sites": [["Pb", "4e", 0.4085, 0.0253, 0.2532], ["Mn", "2a", 0, 0, 0], ["Mn", "4e", 0.1063, 0.6377, 0.0923], ["H", "4e", 0.3976, 0.1722, 0.9285], ["P", "4e", 0.1414, 0.2051, 0.7314], ["P", "4e", 0.3418, 0.7047, 0.4338], ["O", "4e", 0.0489, 0.181, 0.8566], ["O", "4e", 0.0748, 0.0975, 0.6081], ["O", "4e", 0.1144, 0.1299, 0.1825], ["O", "4e", 0.2499, 0.6073, 0.5283], ["O", "4e", 0.2932, 0.6701, 0.2764], ["O", "4e", 0.317, 0.6307, 0.9706], ["O", "4e", 0.3377, 0.186, 0.7821], ["O", "4e", 0.4604, 0.1654, 0.0347]], "relaxed_in": "r²SCAN+U (U = 1.7 eV on Mn)", "starting_structure": "a measured one from the Crystallography Open Database"}, "values": {"neel_temperature_K": 5.7, "mean_field_temperature_K": 12, "curie_weiss_temperature_K": -10, "model_keeps_the_order": false, "magnon_bandwidth_meV": null, "mean_spins_with_what_they_induce_μB": {"Mn1": 5.0, "Mn2": 5.0}, "chief_couplings": [{"pair": "Mn2–Mn2", "distance_Å": 3.3, "neighbours": 1, "spins": "parallel", "J_meV": 0.34}, {"pair": "Mn2–Mn2", "distance_Å": 5.2, "neighbours": 2, "spins": "opposed", "J_meV": -0.6}, {"pair": "Mn2–Mn2", "distance_Å": 5.82, "neighbours": 2, "spins": "opposed", "J_meV": -0.02}, {"pair": "Mn2–Mn2", "distance_Å": 7.25, "neighbours": 1, "spins": "parallel", "J_meV": -0.01}, {"pair": "Mn1–Mn2", "distance_Å": 3.42, "neighbours": 2, "spins": "opposed", "J_meV": -1.18}, {"pair": "Mn1–Mn2", "distance_Å": 5.72, "neighbours": 2, "spins": "parallel", "J_meV": -0.02}, {"pair": "Mn1–Mn2", "distance_Å": 5.8, "neighbours": 2, "spins": "opposed", "J_meV": 0.02}, {"pair": "Mn1–Mn1", "distance_Å": 6.55, "neighbours": 4, "spins": "opposed", "J_meV": -0.37}]}, "ground_state": {"method": "r²SCAN+U", "program": "dft", "energy_above_hull_meV_per_atom": 0, "magnetic_order": "antiferromagnetic"}, "notes_on_the_results": {"notes": ["They are fitted to E = −Σ J e·e over pairs of unit vectors, so a positive J favours parallel spins. There are 10 couplings, out to 7.2 Å, which take in those of longer bonds. Of the couplings, 2 are too small to tell from none, and taken as none. The fit misses the energies by 0.00 meV per spin, where those energies span 2.9 meV per spin.", "All of one atom's couplings add up to: Mn1 +3.74, Mn2 +2.71 meV. In such a sum each counts as positive where it favours this order. In the model, parallel spins lie 2.9 meV per spin above this order, with the structure held.", "Cooled in UppASD, the model ends in another collinear order, 0.01 meV per spin below this order. That gain is 0.6% of the cooled state's energy. In that state the Mn2–Mn2 pairs at 7.25 Å that are parallel in this order have a mean cosine of −1.00.", "In a classical Monte Carlo (UppASD) the cooled state orders at 5.7 K, against 12 K in mean field. That state isn't the collinear order that was calculated, but is nearly level with it and has no net moment either, so its temperatures are taken for the crystal's. In one direction its order has next to no stiffness, since its layers or chains are hardly coupled or since couplings cancel, and a lone layer or chain of such spins never quite orders. So the Monte Carlo's figure is only an estimate: the temperature at which the order spreads across the finite sample that was simulated, or across one of its layers. Whether and where the real crystal orders would depend on its anisotropy and on quantum fluctuations, which are left out.", "The remaining notes are on the crystal's structure and ground state.", "In rougher runs, whose k-points may differ, another magnetic order lies only 2.8 meV per Mn above the one that is given, and has a gap in r²SCAN+U that is about 0.4 eV narrower.", "The ground state's band edges weren't searched for again with spin–orbit coupling, so its gap with that may be too wide."]}, "run_times": {"this_property": ["r²SCAN+U single point, 19 runs (spin-polarised): from 15 s (54 atoms, 18 k-points) to 41 s (108 atoms, 9 k-points) on 16 vCPUs, summing to 8.6 min.", "UppASD, classical Heisenberg Monte Carlo temperature scan with the model's ground state (6 spins and 28 couplings per cell, supercells of some thousands of spins): 99 s on 16 vCPUs (AMD EPYC).", "Together these used 2.7 vCPU-hours."]}}